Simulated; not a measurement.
{"series": "Loss of MeCp from M(MeCp)(CO)2 as a radical, in the gas", "what_changes": "the central atom, M", "about": "These values are gathered from the members' own records, and the series may have further members that aren't given here. A pair of members is compared in the methods that have both. The methods disagree on it if two put it in opposite orders, each by more than any stated margin, and it's otherwise too close to tell if one is within that margin. Signs are counted likewise. A percentage is null where the mean size is within the margin. Agreement between methods doesn't show that they're right.", "quantities": [{"quantity": "the reaction's enthalpy at 298 K, in kJ/mol", "methods_and_checks": ["Single points, in Gaussian bases, on PBE0-D3(BJ) structures, with shared vibrational and spin–orbit terms. CCSD(T) is in a triple-zeta basis, with MP2's correction to quadruple zeta. A member may never have been made. The check that follows covers only the members that are marked as within it. On 30 measured transition metals' bond enthalpies (nearly all to F, Cl or methyl, and none of them to Zr or Hf), ωB97M-V is off by a mean of 18 kJ/mol (4.8%), and passes the marks that were set beforehand."], "members": [{"member": "Co(MeCp)(CO)2", "note": "ωB97M-V's reaction energy is 75 kJ/mol below CCSD(T)'s 414 (both electronic), so the main value is unsure. CCSD(T) is unsure for Co(MeCp)(CO)2, whose T1 diagnostic is 0.042. Its own record has more doubts.", "ωB97M-V": 318.7, "PBE0-D3(BJ)": 322.6, "r²SCAN-D4": 361.3, "ωB97M(2)": 474.3, "CCSD(T)": 393.7}, {"member": "Rh(MeCp)(CO)2", "note": "ωB97M-V's reaction energy is 30 kJ/mol below CCSD(T)'s 405 (both electronic), so the main value is unsure. Its own record has more doubts.", "ωB97M-V": 360.8, "PBE0-D3(BJ)": 355.0, "r²SCAN-D4": 356.2, "ωB97M(2)": 407.3, "CCSD(T)": 390.7}, {"member": "Ir(MeCp)(CO)2", "note": "The reaction energy by ωB97M(2) lies 40 kJ/mol outside the range of ωB97M-V, PBE0-D3(BJ) and r²SCAN-D4. Either side may be wrong, as where one determinant describes a species badly. Ir(CO)2 has a degenerate ground state, whose spin–orbit lowering (about 42 kJ/mol to first order) is treated only roughly, and may be missed in part or wholly. Every method shares that error.", "ωB97M-V": 378.4, "PBE0-D3(BJ)": 386.8, "r²SCAN-D4": 379.2, "ωB97M(2)": 426.5, "CCSD(T)": 397.5}], "agreement": {"margin": 4.0, "all methods": {"on_each_member's_sign": {"agree": 3, "disagree": 0}, "on_each_pair's_order": {"agree": 1, "disagree": 2}}, "PBE0-D3(BJ) against ωB97M-V": {"on_each_member's_sign": {"agree": 3, "disagree": 0}, "on_each_pair's_order": {"agree": 3, "disagree": 0}, "mean_difference": 2.17, "mean_absolute_difference_as_percent_of_the_mean_size": 1.7, "mean_absolute_difference_in_changes_between_members_as_percent_of_their_mean_size": 23.8}, "r²SCAN-D4 against ωB97M-V": {"on_each_member's_sign": {"agree": 3, "disagree": 0}, "on_each_pair's_order": {"agree": 2, "disagree": 1}, "mean_difference": 12.9, "mean_absolute_difference_as_percent_of_the_mean_size": 4.5, "mean_absolute_difference_in_changes_between_members_as_percent_of_their_mean_size": 79.1}, "ωB97M(2) against ωB97M-V": {"on_each_member's_sign": {"agree": 3, "disagree": 0}, "on_each_pair's_order": {"agree": 1, "disagree": 2}, "mean_difference": 83.4, "mean_absolute_difference_as_percent_of_the_mean_size": 23.7, "mean_absolute_difference_in_changes_between_members_as_percent_of_their_mean_size": 182.7}, "CCSD(T) against ωB97M-V": {"on_each_member's_sign": {"agree": 3, "disagree": 0}, "on_each_pair's_order": {"agree": 1, "disagree": 0, "too_close_to_tell": 2}, "mean_difference": 41.3, "mean_absolute_difference_as_percent_of_the_mean_size": 11.7, "mean_absolute_difference_in_changes_between_members_as_percent_of_their_mean_size": 93.6}}}]}